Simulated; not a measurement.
{"formula": "La4NSe2S", "space_group": "P2/m", "property": "orbital make-up of the electronic states", "method": {"name": "r²SCAN+rVV10, with Löwdin's projections of the states", "program": "our DFT code", "known_error": "In our tests on 61 crystals, our DFT code and VASP agreed within 0.05 eV on a centre and 1 point on a share nine times in ten, but another choice of orbitals often changes a share by 10 to 60% of itself, and typically moves a centre by 0.1 eV, or by 0.3 for an early metal's d and 0.7 for a metal's p."}, "notes": ["Our DFT code projects the states on free atoms' orbitals, made orthogonal by Löwdin's method, and our own script averages over energy, so counts and shares are approximate.", "A shell's centre is the mean energy of the middle 80% of its filled states, over all its element's atoms, and its marks are the means around their 10% and 90% points. Its count includes its share of the bonds, so a formally empty shell has one too.", "What a shell has below the lowest energy that is counted, as in the 2s bands of N, O and F, is left out, so its count can be short.", "Energies are from the Fermi level, and states are counted down to −12 eV. A shell may have gaps between its marks, so its centre is a mean and needn't be a level. Weight in a distant band can pull a mark far out, and the centre too.", "Densities of states are of both spins, and are converged to about 5%, except beside narrow peaks and in dips. Those at the Fermi level are averaged over about 0.1 eV, so beside a steep edge they take in its tail.", "The rest of the states lies in shells that aren't named, such as most elements' outer s, or in no orbital, as between the atoms. Most metals' empty p shells aren't projected on, so their neighbours' counts and shares take in part of that weight.", "The d shell of La is wide enough to take in part of the neighbours' states, so its weight in the filled states and at the Fermi level can be too high.", "The f shell of La is empty in the free atom, so its count is mixed in from other states, and its weight in the filled states and at the Fermi level depends much on the projection.", "These states are calculated without spin–orbit coupling, which would split Se 4p."], "values": {"filled_shells": {"La 5d": {"electrons_per_atom": 1.8, "centre_eV": -2.86, "lower_mark_eV": -5.1, "upper_mark_eV": -0.3}, "La 4f": {"electrons_per_atom": 0.2, "centre_eV": -2.5, "lower_mark_eV": -4.6, "upper_mark_eV": -0.2}, "N 2p": {"electrons_per_atom": 4.0, "centre_eV": -2.83, "lower_mark_eV": -3.7, "upper_mark_eV": -2.5}, "Se 4p": {"electrons_per_atom": 4.5, "centre_eV": -3.97, "lower_mark_eV": -5.1, "upper_mark_eV": -2.9}, "S 3p": {"electrons_per_atom": 4.4, "centre_eV": -4.7, "lower_mark_eV": -5.4, "upper_mark_eV": -3.7}}, "states_at_the_fermi_level_per_eV_per_atom": 0.44, "mean_states_per_eV_per_atom_in_ranges_from_the_fermi_level": {"−1.5 to 0 eV": 0.25, "−0.3 to 0 eV": 0.33, "0 to 0.3 eV": 0.38, "0 to 1.5 eV": 0.68}, "shares_at_the_fermi_level_percent": {"La 5d": 75, "La 4f": 14, "Se 4p": 4, "S 3p": 2, "N 2p": 2, "the rest": 4}, "states_at_the_fermi_level_per_eV_per_atom_of_its_element": {"La 5d": 0.66, "La 4f": 0.13, "N 2p": 0.055, "Se 4p": 0.066, "S 3p": 0.056}}, "structure": {"cell": {"a": 7.115, "b": 4.06, "c": 7.27, "beta": 108.62}, "sites": [["La", "2m", 0.2369, 0, 0.7802], ["La", "2n", 0.2168, 0.5, 0.209], ["N", "1a", 0, 0, 0], ["Se", "1f", 0, 0.5, 0.5], ["Se", "1g", 0.5, 0, 0.5], ["S", "1e", 0.5, 0.5, 0]], "relaxed_in": "r²SCAN+rVV10", "starting_structure": "a calculated one from the Alexandria database"}, "ground_state": {"method": "r²SCAN+rVV10", "program": "our DFT code", "energy_above_hull_meV_per_atom": 37, "magnetic_order": "none"}, "notes_on_the_results": {"notes": ["Within 1.5 eV of the Fermi level the density of states, per eV and atom and averaged over about 0.1 eV, is highest (1.24) at the upper end of that range. Within 1.5 eV of the Fermi level it is lowest (0.021) at the lower end of that range."]}, "run_times": {"this_property": ["Our DFT code, r²SCAN+rVV10 single point with density of states (8 atoms, 270 k-points, 1,600-point k-mesh for the density of states): 38 s on 16 vCPUs (AMD EPYC)."]}}